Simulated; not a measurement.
{"series": "Exchange of F in MF3 with SiH4, giving the hydride and SiH3–F, in the gas", "what_changes": "the central atom, M", "about": "These values are gathered from the members' own records, and the series may have further members that aren't given here. A pair of members is compared in the methods that have both. The methods disagree on it if two put it in opposite orders, each by more than any stated margin, and it's otherwise too close to tell if one is within that margin. Signs are counted likewise. A percentage is null where the mean size is within the margin. Agreement between methods doesn't show that they're right.", "quantities": [{"quantity": "the reaction's enthalpy at 298 K, in kJ/mol", "methods_and_checks": ["Single points, in Gaussian bases, on PBE0-D3(BJ) structures, with shared vibrational and spin–orbit terms. CCSD(T) is in a triple-zeta basis, with MP2's correction to quadruple zeta. A member may never have been made. The check that follows covers only the members that are marked as within it. On 30 measured exchange enthalpies (nearly all the mean, per ligand, of replacing all of a centre's halides, methyls or hydrides with HF or water), ωB97M-V is off by a mean of 5 kJ/mol (11%), and passes the marks that were set beforehand."], "members": [{"member": "RuF3", "ωB97M-V": -159.5, "PBE0-D3(BJ)": -153.9, "r²SCAN-D4": -147.4, "ωB97M(2)": -155.9, "CCSD(T)": -177.2}, {"member": "RhF3", "note": "The DFT code warned of RhF3 in CCSD(T) (reference not lowest), so that method's value is less sure. CCSD(T) is unsure for RhHF2, whose T1 diagnostic is 0.050. The DFT code warned of RhHF2 in CCSD(T) (reference not lowest), so that method's value is less sure. Its own record has more doubts.", "ωB97M-V": -204.4, "PBE0-D3(BJ)": -191.4, "r²SCAN-D4": -180.5, "ωB97M(2)": -195.1, "CCSD(T)": -215.0}, {"member": "IrF3", "note": "The DFT code warned of IrF3 in CCSD(T) (reference not lowest), so that method's value is less sure. The DFT code warned of IrHF2 in CCSD(T) (reference not lowest), so that method's value is less sure.", "ωB97M-V": -215.4, "PBE0-D3(BJ)": -211.5, "r²SCAN-D4": -206.8, "ωB97M(2)": -215.0, "CCSD(T)": -232.2}], "agreement": {"margin": 4.0, "all methods": {"on_each_member's_sign": {"agree": 3, "disagree": 0}, "on_each_pair's_order": {"agree": 3, "disagree": 0}}, "PBE0-D3(BJ) against ωB97M-V": {"on_each_member's_sign": {"agree": 3, "disagree": 0}, "on_each_pair's_order": {"agree": 3, "disagree": 0}, "mean_difference": 7.5, "mean_absolute_difference_as_percent_of_the_mean_size": 3.9, "mean_absolute_difference_in_changes_between_members_as_percent_of_their_mean_size": 16.3}, "r²SCAN-D4 against ωB97M-V": {"on_each_member's_sign": {"agree": 3, "disagree": 0}, "on_each_pair's_order": {"agree": 3, "disagree": 0}, "mean_difference": 14.9, "mean_absolute_difference_as_percent_of_the_mean_size": 7.7, "mean_absolute_difference_in_changes_between_members_as_percent_of_their_mean_size": 27.4}, "ωB97M(2) against ωB97M-V": {"on_each_member's_sign": {"agree": 3, "disagree": 0}, "on_each_pair's_order": {"agree": 3, "disagree": 0}, "mean_difference": 4.43, "mean_absolute_difference_as_percent_of_the_mean_size": 2.3, "mean_absolute_difference_in_changes_between_members_as_percent_of_their_mean_size": 15.9}, "CCSD(T) against ωB97M-V": {"on_each_member's_sign": {"agree": 3, "disagree": 0}, "on_each_pair's_order": {"agree": 3, "disagree": 0}, "mean_difference": -15.0, "mean_absolute_difference_as_percent_of_the_mean_size": 7.8, "mean_absolute_difference_in_changes_between_members_as_percent_of_their_mean_size": 12.7}}}, {"quantity": "the saddle point's enthalpy over the separate reactants at 298 K, in kJ/mol", "methods_and_checks": ["Single points, in Gaussian bases, on PBE0-D3(BJ) structures, with shared vibrational and spin–orbit terms. CCSD(T) is in a triple-zeta basis, with MP2's correction to quadruple zeta. A member may never have been made. The check that follows covers only the members that are marked as within it. A check on 9 measured activation energies (of β-hydride elimination from alkyls of B, Al and Ga, and of the decay of SiH4, Si2H6 and GeH4) missed its marks, as only 5 gave a saddle in PBE0. With ωB97M-V added for such saddles, 9 of the same cases give one, and ωB97M-V is off by a mean of 10 kJ/mol (6.3%), and most on Si2H6, whose saddle lies under its products. Its changes between like molecules are 83% off, and too few are clear for a verdict. Any complex of the two reactants isn't calculated here. Where a Lewis acid meets a base such as NH3 or H2O, the barrier from their complex can be higher by 100 kJ/mol or more."], "members": [{"member": "RuF3", "note": "The saddle lies below the separate reactants, which first bind to each other. Oxidative addition followed by reductive elimination, a common path on a centre with d electrons to spare, wasn't searched.", "ωB97M-V": -35.4, "PBE0-D3(BJ)": -39.1, "r²SCAN-D4": -40.1, "ωB97M(2)": -33.4, "CCSD(T)": -40.3}, {"member": "RhF3", "note": "PBE0-D3(BJ) gave no saddle here that could be followed down to both sides, so for this barrier the structures and vibrations of the saddle and the reactants are ωB97M-V's. The saddle lies below the separate reactants, which first bind to each other. Oxidative addition followed by reductive elimination, a common path on a centre with d electrons to spare, wasn't searched. The DFT code warned of RhF3 in CCSD(T) (reference not lowest), so that method's value is less sure. CCSD(T) is unsure for the saddle, whose T1 diagnostic is 0.048. The DFT code warned of the saddle in CCSD(T) (other roots, reference not lowest), so that method's value is less sure. Its own record has more doubts.", "ωB97M-V": -58.3, "PBE0-D3(BJ)": -58.8, "r²SCAN-D4": -62.5, "ωB97M(2)": -53.6, "CCSD(T)": -54.5}], "agreement": {"margin": 4.0, "all methods": {"on_each_member's_sign": {"agree": 2, "disagree": 0}, "on_each_pair's_order": {"agree": 1, "disagree": 0}}, "PBE0-D3(BJ) against ωB97M-V": {"on_each_member's_sign": {"agree": 2, "disagree": 0}, "on_each_pair's_order": {"agree": 1, "disagree": 0}, "mean_difference": -2.1, "mean_absolute_difference_as_percent_of_the_mean_size": 4.5, "mean_absolute_difference_in_changes_between_members_as_percent_of_their_mean_size": 14.0}, "r²SCAN-D4 against ωB97M-V": {"on_each_member's_sign": {"agree": 2, "disagree": 0}, "on_each_pair's_order": {"agree": 1, "disagree": 0}, "mean_difference": -4.45, "mean_absolute_difference_as_percent_of_the_mean_size": 9.5, "mean_absolute_difference_in_changes_between_members_as_percent_of_their_mean_size": 2.2}, "ωB97M(2) against ωB97M-V": {"on_each_member's_sign": {"agree": 2, "disagree": 0}, "on_each_pair's_order": {"agree": 1, "disagree": 0}, "mean_difference": 3.35, "mean_absolute_difference_as_percent_of_the_mean_size": 7.2, "mean_absolute_difference_in_changes_between_members_as_percent_of_their_mean_size": 11.8}, "CCSD(T) against ωB97M-V": {"on_each_member's_sign": {"agree": 2, "disagree": 0}, "on_each_pair's_order": {"agree": 1, "disagree": 0}, "mean_difference": -0.55, "mean_absolute_difference_as_percent_of_the_mean_size": 9.3, "mean_absolute_difference_in_changes_between_members_as_percent_of_their_mean_size": 38.0}}}]}